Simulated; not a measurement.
{"formula": "CaP4O11", "space_group": "P2_1/c", "property": "surface energy and band edges", "of": {"face": "(0 1 0)", "termination": "O, with O at 0.67 Å, O at 0.92 Å, O at 1.08 Å, P at 1.19 Å and P at 1.77 Å beneath it as cut"}, "method": {"name": "r²SCAN on a slab, with HSE06 for the band edges that are marked so", "program": "dft", "known_error": "In our tests on ten faces, ionisation energies were on average 0.4 eV off in HSE06 and 0.8 in r²SCAN, and up to 1.1 and 1.7 too low (MgO), and seven faces' affinities 0.3 and 0.4 eV off on average, and up to 0.9 and 1.2; the surface energy is untested."}, "notes": ["The cut parts groups that share a corner in the crystal, and leaves the bridging O on only one of them. Such a face may bond again in a way that wasn't found, and lie much lower.", "The band edges are the crystal's own, and leave out the face's states in the gap.", "The cut isn't flat, but goes round some atoms.", "The cut breaks 2.6 Ca–O (2.28 Å) and 2.6 P–O (1.59 Å) bonds per nm², for the two new faces together.", "The slab is bare and stoichiometric. A learned potential (PET-OMat) chose its cut and starting positions, from which r²SCAN relaxed it, with its middle held. A reconstruction may have been missed.", "The remaining notes are on the crystal's structure and ground state.", "The gap in r²SCAN is typically 20 to 30% too narrow, by our tests."], "caution": "Some of these results are doubtful; see the notes after them.", "structure": {"cell": {"a": 8.617, "b": 12.723, "c": 12.157, "beta": 133.01}, "sites": [["Ca", "4e", 0.0057, 0.0282, 0.2358], ["P", "4e", 0.0019, 0.7128, 0.9073], ["P", "4e", 0.3471, 0.1565, 0.604], ["P", "4e", 0.3478, 0.667, 0.2289], ["P", "4e", 0.3581, 0.504, 0.6699], ["O", "4e", 0.0027, 0.6049, 0.864], ["O", "4e", 0.0277, 0.1939, 0.1759], ["O", "4e", 0.1692, 0.2217, 0.575], ["O", "4e", 0.2195, 0.7338, 0.082], ["O", "4e", 0.2244, 0.6093, 0.2505], ["O", "4e", 0.23, 0.5295, 0.7058], ["O", "4e", 0.2706, 0.0127, 0.0166], ["O", "4e", 0.2839, 0.0933, 0.4792], ["O", "4e", 0.4574, 0.0945, 0.7532], ["O", "4e", 0.4979, 0.5987, 0.2276], ["O", "4e", 0.4921, 0.7464, 0.8552]], "relaxed_in": "r²SCAN", "starting_structure": "a calculated one from the Materials Project", "slab": {"atoms": 128, "thickness_A": 25.4, "surface_cell": {"a": 8.62, "b": 8.9, "gamma": 87.9}}}, "values": {"surface_energy_J_per_m2": 0.54, "ionisation_energy_eV": 9.11, "electron_affinity_eV": 2.84, "ionisation_energy_hse06_eV": 9.99, "electron_affinity_hse06_eV": 2.57, "gap_at_face_eV": 5.13, "filled_surface_states_above_valence_top_eV": 1.15, "tensile_surface_stress_averaged_over_directions_N_per_m": 0.1, "outer_atoms_move_out_from_slab_middle_A": {"O": -1.86}}, "ground_state": {"method": "r²SCAN", "program": "dft", "energy_above_hull_meV_per_atom": 0, "magnetic_order": "none"}, "notes_on_the_results": {"notes": ["Relaxing forms new P–O bonds of 1.62 Å in place of severed ones.", "It moves O atoms by up to 1.9 Å, so the values are of a face that has rearranged, and may no longer end as it was cut.", "The gap is wider than any in our tests, so the band edges may be off by more than in those."]}, "run_times": {"this_property": ["The learned potential PET-OMat, first guess at the structure, which DFT may not use (64 atoms): 23 s on 4 vCPUs (Intel Xeon).", "The learned potential PET-OMat, screening and relaxations of candidate slabs, 4 runs: from 4.5 min (at most 128 atoms, 1 face) to 18 min (at most 128 atoms, 11 faces) on 16 vCPUs (Intel Xeon), summing to 36 min.", "r²SCAN relaxation in a fixed cell, 6 runs (4 k-points, cell with vacuum): from 42 s (64 atoms, 9 steps) to 4.4 min (192 atoms, 15 steps) on 16 vCPUs, summing to 14 min.", "r²SCAN single point, 12 runs: from 9 s (64 atoms, 18 k-points) to 2.4 min (192 atoms, 6 k-points, cell with vacuum) on 16 vCPUs, summing to 7.6 min.", "r²SCAN single point with band energies, 4 runs: from 7 s (64 atoms, 8 k-points, bands at 1 k-point) to 5.8 min (128 atoms, 9 k-points, bands at 20 k-points, cell with vacuum) on 16 vCPUs, summing to 12 min.", "HSE06 single point with band energies (64 atoms, 4 k-points, bands at 1 k-point): 21 s on 32 vCPUs (Intel Xeon).", "HSE06 single point, 3 runs (cell with vacuum): from 56 s (64 atoms, 4 k-points) to 1.8 min (128 atoms, 2 k-points) on 16 vCPUs, summing to 3.8 min.", "Together these used 20 vCPU-hours.", "These runs were for 3 cuts of its faces together."]}}